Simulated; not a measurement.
{"step": "H2* → 2 H*", "covered_by": "Cl*, 8 in the cell, or 7.2 a nm²", "face": "Mo(321)", "about": "Part of a network of reactions for the thermal atomic layer deposition of Mo on itself. The slab was cut from the crystal at rev-vdW-DF2's lattice (a = 3.149 Å), and is 8.2 Å thick, with its lowest 45% of atoms held. It has narrow (110) terraces, between close-packed steps. In rev-vdW-DF2's tests of this slab with Cl, CO and an adatom, a finer k-mesh than the energies' moved an energy of adsorption by up to 0.02 eV (0.9%), a wider cell (where the site was the same) by 0.010 eV (0.5%), and more held layers by 0.007 eV (0.4%), where the percentages are of those energies' mean size.", "method": "Plane-wave PAW DFT in our DFT code. rev-vdW-DF2 made the structures and vibrations, from starts that learned potentials proposed, and r²SCAN+rVV10, optB88-vdW and RPBE are single points on those structures. optB88-vdW is close kin to rev-vdW-DF2, so their agreement shows little. RPBE has no dispersion, so it binds large fragments too weakly, to the slab and to each other. A star marks what is adsorbed. Energies are electronic, with no zero-point energy unless they say so. PET-MAD ran with D3 dispersion. The slab is Mo66, with its lowest 30 atoms held, in a cell of 1.11 nm² by 22.5 Å, with a dipole correction. Its k-mesh is 2×2 shifted for structures and 3×3 for energies, which are extrapolated from a Gaussian smearing of 0.2 eV. Each energy had a search for lower electronic states. rev-vdW-DF2's also tested for a magnet, and the other methods have spin only where it found one. In a bond or a structure the slab's atoms are marked (s) and the layer's (l), and z is from the slab's highest atom under the layer alone. Atoms count as bonded within 1.22 times the sum of their covalent radii plus 0.1 Å, and hollows of different stacking aren't told apart. Wavenumbers are with the slab held still, so by the reduced mass the stretch of a bond to one of its atoms is too low, by up to about half where that atom is much the lighter. The layer is held still too, so the stretch of a heavy atom's bond to one of its light atoms can be several times too low. The layer's copies are spectators, and whatever the equation names is added to them. Every structure has that same count, which stay whole on the slab but are arranged anew, and its energy is taken against the layer alone, as its own search arranged it, which needn't be the lowest way. What is added can squeeze the spectators into the rest of a small cell, which can cost more than on a wide face at this coverage. Only a metal atom that is added, bare or in a complex, may bond to spectators, and not if one of its ligands is their like. Any other bond to one counts as another species, and so as another step. Whether such a layer would form, or last at a process's temperature, isn't tested here. Each reactant and product is at its lowest found, in a cell of its own with the whole layer. But H2* was sought by landing the free molecule, so a lower form may lie behind a barrier. A path may pass through such a form, and the values still count from the given one.", "the_layer_alone_in_rev-vdW-DF2": {"copies_by_their_bonds": {"Cl to 2 Mo": 5, "Cl to 3 Mo": 3}}, "search": "The learned potential PET-MAD began 18 scans and 40 guesses with the bonds half made, tried tops in 112 further arrangements of the spectators, and refined the lowest. DFT tried 3 of its lowest paths, and a lower one may exist. Moves between sites, of the spectators too, are taken to be faster than the step.", "known_errors": ["Against 15 barriers of small molecules on Ru, Rh, Ir and NiAl, derived from measurements (three are those of functionals that match molecular beams, one of them RPBE), the mean absolute error was 0.41 eV (46% of the mean size) in rev-vdW-DF2, 0.50 (55%) in r²SCAN+rVV10, 0.35 (39%) in optB88-vdW and 0.16 (18%) in RPBE. On average rev-vdW-DF2 put the 7 from the gas 0.56 eV (77%) too low, the 5 splittings on the surface 0.29 eV (31%) too low and the 3 recombinations 0.28 eV (22%) too high. In rev-vdW-DF2, 29 differences between them of over 0.2 eV (0.87 on average) were 58% off, and 86% had the right sign. So rev-vdW-DF2 missed our pass mark (0.2 eV and 25%, with differences under 50% off and 85% right in sign). RPBE met it. Trends between faces are barely tested. No measured case had a halogen, a precursor or a large ligand, or was on Mo or a silicide.", "That check is of clean faces. Among spectators only two values were checked, water's binding among O on Ru and CO's barrier to burning among O on Rh (with 0.44 of a layer, against the measured 0.5), and the mean absolute error was 0.18 eV (20% of the mean size) in rev-vdW-DF2, 0.33 (37%) in r²SCAN+rVV10, 0.18 (21%) in optB88-vdW and 0.27 (30%) in RPBE. These are too few for a pass.", "A lower arrangement may exist. A fragment that is no step's reactant has seldom had such a start.", "Of 161 random states and tops on covered faces, a search twice as long from another seed found one lower by over 0.1 eV for 29 (18%), by 1.12 eV at most, and only a higher one for 25. It found one for 1 of the 2 that had none.", "In 14 random cases with no spin in the narrower cells, VASP's r²SCAN+rVV10 gave the saddles' heights over their two ends within 0.008 eV of this program's on average (1.0% of their mean size), and 0.04 eV at worst."], "outcome": "The top is a saddle that was converged on DFT's forces, with a negative curvature along its mode. DFT relaxations from its two sides gave the structures before and after it. Those could stop at 0.05 eV/Å, so either may be a shelf and no true minimum.", "top_above_the_reactants_eV": {"covered": {"rev-vdW-DF2": 0.08, "r²SCAN+rVV10": 0.05, "optB88-vdW": 0.15, "RPBE": 0.19, "range": "0.14 eV, 119% of their mean size (0.10 eV without RPBE)"}, "clean": {"rev-vdW-DF2": 0.04, "r²SCAN+rVV10": 0.01, "optB88-vdW": 0.05, "RPBE": 0.03}}, "top_above_the_free_molecule_eV": {"covered": {"rev-vdW-DF2": -0.15, "r²SCAN+rVV10": -0.29, "optB88-vdW": -0.03, "RPBE": 0.14, "range": "0.43 eV, 282% of their mean size (0.26 eV without RPBE)", "signs": "differ, but only by RPBE's"}, "clean": {"rev-vdW-DF2": -0.4, "r²SCAN+rVV10": -0.56, "optB88-vdW": -0.35, "RPBE": -0.24}}, "top_above_the_products_eV": {"covered": {"rev-vdW-DF2": 1.06, "r²SCAN+rVV10": 1.16, "optB88-vdW": 1.02, "RPBE": 0.84, "range": "0.32 eV, 31% of their mean size (0.14 eV without RPBE)"}, "clean": {"rev-vdW-DF2": 1.13, "r²SCAN+rVV10": 1.23, "optB88-vdW": 1.15, "RPBE": 1.13}}, "reaction_energy_eV": {"covered": {"rev-vdW-DF2": -0.98, "r²SCAN+rVV10": -1.11, "optB88-vdW": -0.87, "RPBE": -0.64, "range": "0.47 eV, 52% of their mean size (0.24 eV without RPBE)", "signs": "agree"}, "clean": {"rev-vdW-DF2": -1.09, "r²SCAN+rVV10": -1.22, "optB88-vdW": -1.1, "RPBE": -1.1}}, "rise_of_the_top_from_the_clean_face_eV": {"rev-vdW-DF2": 0.25, "r²SCAN+rVV10": 0.27, "optB88-vdW": 0.32, "RPBE": 0.38, "range": "0.13 eV, 43% of their mean size (0.07 eV without RPBE)", "signs": "agree"}, "entrance": {"about": "A rough estimate of what it costs to get through the layer. PET-MAD pressed the molecule through the layer onto the slab and lifted it off in several ways, and DFT relaxed only the highest point of the lowest one or two, with the height of its centre held and springs that keep its bonds from stretching far, which can raise it. A point whose layer then moved by over 0.8 Å is passed over, so the easiest way in may be lower. It lay 2.3 Å from the slab. That is no saddle, it includes any rearranging of the layer, and the factor has no entropy.", "above_the_free_molecule_eV": {"rev-vdW-DF2": 0.26, "r²SCAN+rVV10": 0.19, "optB88-vdW": 0.3, "RPBE": 0.63, "range": "0.44 eV, 128% of their mean size (0.11 eV without RPBE)", "signs": "agree"}, "°C": [200, 300, 400], "log10_Boltzmann_factor": {"rev-vdW-DF2": [-2.7, -2.2, -1.9], "r²SCAN+rVV10": [-2.1, -1.7, -1.5], "optB88-vdW": [-3.2, -2.6, -2.2], "RPBE": [-6.7, -5.5, -4.7], "range": [4.6, 3.8, 3.2], "range_without_RPBE": [1.1, 0.9, 0.7]}}, "rates": {"about": "By transition-state theory, at kT/h over the highest in free energy of the top and the two sides, with no tunnelling, diffusion or count of equivalent paths. Where two fragments meet, a constant is per site, and is to be multiplied by both coverages. The adsorbate's atoms vibrate harmonically on a rigid slab, with imaginary modes and those under 50 cm⁻¹ raised to that, which understates the entropy of what is loosely bound. They leave out the layer's own vibrations and the entropy of its arrangements.", "°C": [200, 300, 400], "forward": {"rev-vdW-DF2_zero_point_change_to_the_top_eV": -0.1, "rev-vdW-DF2_prefactor_over_the_top_at_300_°C_per_s": "6.8e+12", "log10_rate_constant_per_s": {"rev-vdW-DF2": [13.0, 13.0, 13.0], "r²SCAN+rVV10": [13.0, 13.1, 13.1], "optB88-vdW": [12.3, 12.4, 12.5], "RPBE": [11.8, 12.0, 12.1], "range": [1.2, 1.1, 1.0], "range_without_RPBE": [0.7, 0.7, 0.6]}}, "backward": {"rev-vdW-DF2_zero_point_change_to_the_top_eV": -0.1, "rev-vdW-DF2_prefactor_over_the_top_at_300_°C_per_s": "3.1e+13", "log10_rate_constant_per_s": {"rev-vdW-DF2": [3.1, 5.1, 6.4], "r²SCAN+rVV10": [1.8, 4.0, 5.6], "optB88-vdW": [3.6, 5.4, 6.7], "RPBE": [5.5, 7.0, 8.1], "range": [3.7, 3.0, 2.5], "range_without_RPBE": [1.8, 1.4, 1.1]}}, "from_the_gas": {"about": "Of an ideal gas that is trapped at every collision, and then either leaves or takes this step, on 15 sites a nm². It assumes a free way to where the path begins, which may be a ready hole in the layer, so the real chance may be orders of magnitude lower, as by the entrance's factor.", "collisions_per_site_and_s_at_10_Pa": [57000.0, 52000.0, 48000.0], "log10_chance_per_collision_if_the_way_in_is_free": {"rev-vdW-DF2": [-0.2, -0.3, -0.4], "r²SCAN+rVV10": [0.0, 0.0, -0.1], "optB88-vdW": [-1.0, -1.1, -1.1], "RPBE": [-2.8, -2.6, -2.4], "range": [2.8, 2.6, 2.3], "range_without_RPBE": [1.0, 1.1, 1.0]}}}, "in_rev-vdW-DF2": {"apart": {"H2*": "H to 1 Mo (×2)", "H*": "H to 3 Mo"}, "along_the_path": {"before": {"eV_against_the_top_on_the_structures_mesh": -0.07, "parting_H1–H2_Å": 0.86, "bonded": "H to 1 Mo (×2)"}, "top": {"eV_against_the_top_on_the_structures_mesh": 0.0, "parting_H1–H2_Å": 1.15, "bonded": "H to 1 Mo (×2)"}, "after": {"eV_against_the_top_on_the_structures_mesh": -1.01, "parting_H1–H2_Å": 2.69, "bonded": "H to 3 Mo (×2)"}}, "at_the_top": {"bonds_to_the_slab_Å": {"H1–Mo(s)": [1.79], "H2–Mo(s)": [1.84]}, "bader_charge_e": -0.35, "bader_charges_e": {"H1": -0.18, "H2": -0.17}, "work_function_eV": {"the_layer_alone": 5.08, "with_it": 5.13}, "wavenumbers_cm-1": "922i 249 452 519 1485 1678", "to_the_nearest_spectators_Å": ["H2–Cl(l) 3.25", "H1–Cl(l) 3.66", "H1–Cl(l) 3.72"], "structure_Å": "H1 0.00 0.00 0.80; H2 -0.07 -1.01 0.25; Mo(s) 0.51 0.31 -0.89; Cl(l) -2.92 -1.29 1.78; Cl(l) 0.24 3.45 2.00; Cl(l) 3.46 -1.19 1.52"}}, "doubts": ["Some of these results are doubtful; see the notes after them."], "notes_on_the_results": {"doubts": ["On PET-MAD 8 of 40 starts of H2* on the clean face broke up, so it may split as it lands. Its state is only the lowest that stayed whole."]}, "run_times": ["a search for a fragment's layers with the learned potential PET-MAD (84 atoms): 1,745 s on 16 vCPUs (AMD EPYC).", "anneals by molecular dynamics, and relaxations with a learned potential, and not DFT (74 atoms): 164 s on one shared H100.", "relaxations with a learned potential, and not DFT (74 atoms): 1 s on one shared H100.", "rev-vdW-DF2 relaxation of a slab in our DFT code, 4 runs (74 atoms): 88 to 108 s each on 16 vCPUs (AMD EPYC).", "rev-vdW-DF2 single point on a slab in our DFT code, with a search for lower electronic states, 4 runs (74 to 76 atoms): 55 to 812 s each on 16 vCPUs (AMD EPYC, Intel Xeon).", "a search for a fragment's poses with the learned potential PET-MAD (68 atoms): 191 s on 16 vCPUs (AMD EPYC).", "a search for a step's saddles with the learned potential PET-MAD, 2 runs (68 to 76 atoms): 224 to 993 s each on 16 vCPUs (AMD EPYC).", "a search for a fragment's poses among spectators with the learned potential PET-MAD (76 atoms): 325 s on 16 vCPUs (Intel Xeon).", "rev-vdW-DF2 search for a saddle and its ends in our DFT code, with the learned potential PET-MAD choosing the steps (76 atoms): 868 s on 16 vCPUs (AMD EPYC).", "r²SCAN+rVV10 single point on a slab in our DFT code, with a search for lower electronic states, 2 runs (74 to 76 atoms): 165 to 205 s each on 16 vCPUs (AMD EPYC).", "optB88-vdW single point on a slab in our DFT code, with a search for lower electronic states, 2 runs (74 to 76 atoms): 68 to 108 s each on 16 vCPUs (Intel Xeon).", "RPBE single point on a slab in our DFT code, with a search for lower electronic states, 2 runs (74 to 76 atoms): 41 to 146 s each on 16 vCPUs (AMD EPYC, Intel Xeon).", "rev-vdW-DF2 force constants of an adsorbate by finite differences in our DFT code (76 atoms): 493 s on 16 vCPUs (Intel Xeon)."]}